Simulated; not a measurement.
{"formula": "CaIrAl4", "space_group": "Pmma", "property": "optical response and colour of a metal", "method": {"name": "r²SCAN", "program": "dft", "known_error": "In our tests on 21 metals, its reflectance near 633 nm missed the measured one by 4 percentage points in the median, but by 19 to 28 in copper, TiN and AuAl₂, and in an earlier test by 38 in VN."}, "notes": ["The spectrum is that of independent particles, without local fields or spin–orbit coupling. The free electrons' damping isn't calculated, but taken as 0.1 eV. The transitions between bands are smeared by 0.1 eV, and their lifetimes, which would smooth peaks and dips, are left out.", "A reflectance is a flat surface's at normal incidence, and the colour is that of its mirror reflection in daylight. They and ε are means over polarisations. The film is free-standing and has that mean ε, and the sunlight is AM1.5G. The sphere is far smaller than the wavelength, and a value for a range is a mean over photon energy.", "The lowest plasmon is taken as the first energy at which ε₁ rises through zero with an ε₂ under 2, or under 5 if that zero is sharp. The strongest peak of energy loss can lie far higher. Over 8 eV ε₁ often grazes zero, so the plasmon can be many eV wide, and another zero could have counted. Its energy hasn't been tested against measurement."], "structure": {"cell": {"a": 7.913, "b": 4.061, "c": 6.953}, "sites": [["Ca", "2e", 0.25, 0, 0.3853], ["Ir", "2e", 0.25, 0, 0.8103], ["Al", "2a", 0, 0, 0], ["Al", "2f", 0.25, 0.5, 0.0473], ["Al", "4j", 0.0664, 0.5, 0.6987]], "relaxed_in": "r²SCAN", "starting_structure": "a calculated one from the Open Quantum Materials Database"}, "values": {"unscreened_plasma_energy_of_free_electrons_eV": 3.84, "least_unscreened_plasma_energy_over_polarisations_eV": 3.25, "polarisation_of_plasmon_and_onset": "along b", "lowest_plasmon_eV": 15.67, "interband_onset_eV": null, "reflectance_percent": {"450 nm": 56, "550 nm": 57, "633 nm": 54, "650 nm": 53}, "permittivity_at_633_nm": {"ε1": 15, "ε2": 28}, "interband_ε2": {"0.5 eV": 25, "0.75 eV": 14, "1 eV": 11, "1.25 eV": 9.4, "1.5 eV": 12, "2 eV": 28, "3 eV": 19, "5 eV": 7.0}, "colour_CIELAB": {"L*": 80, "a*": -2, "b*": 0, "C*": 2}, "sunlight_absorbed_by_an_opaque_piece_percent": 47, "daylight_through_a_10_nm_film_percent": 15, "width_of_hyperbolic_range_eV": 0.0, "absorption_of_a_small_sphere_in_water_um2_per_um3": {"400 to 700 nm": 10, "700 to 1350 nm": 5.5}, "mean_interband_ε2_from_800_to_2500_nm": 13}, "ground_state": {"method": "r²SCAN", "program": "dft", "energy_above_hull_meV_per_atom": 39, "magnetic_order": "none"}, "notes_on_the_results": {"notes": ["The free electrons' plasma energy is 3.84 eV (3.4 along a, 4.7 along b and 3.3 along c). The plasmon is given for light polarised along b, where the crystal conducts best. That polarisation's ε₁ first rises through zero at 1.20 eV, but with an ε₂ of 6.1 that is too damped to count as a plasmon. The lowest zero that is sharp, or has little loss, is the plasmon at 15.67 eV.", "Up to 8 eV, the mean ε₂ of the transitions between bands has a local peak of 29 at 2.1 eV. For light polarised along b, the ε₂ of the transitions between bands is already over 1 at 0.3 eV, the lowest energy that is looked at, so no onset is given. A clear window, in which it stays under 1 just above the plasmon, is looked for only where the plasmon lies under 5 eV.", "At 633 nm, by axis, ε is 14 + 33i along a, 17 + 15i along b and 16 + 34i along c. Depending on the polarisation, it reflects 58% along a, 46% along b and 58% along c, a contrast of 12 points.", "Between 0.5 and 5 eV, a small sphere of it in water absorbs with its most prominent peak at 1.14 eV, where its cross-section for each volume is 9.3 μm² per μm³ and ε is −2.8 + 6.3i for the polarisation that absorbs most. By 5 eV that cross-section has risen further, to 74. The sphere's plasmon needs ε₁ near −3.5 and a small ε₂.", "From 2.21 eV to 3.19 eV, ε₁ is negative for one polarisation and positive for another, and that is the widest of several such stretches. But to count as hyperbolic it has to be larger in size than ε₂ in both, and no such range is 0.05 eV wide. Within that stretch it comes nearest at 2.94 eV, where ε is −4.5 + 19i along a, 4.7 + 19i along b and −4.9 + 20i along c."]}, "run_times": {"this_property": ["r²SCAN single point with independent-particle optics (12 atoms, 270 k-points, 135-point k-mesh for the optics, 126 bands, k·p interpolation between the k-points): 81 s on 4 vCPUs (AMD EPYC)."]}}